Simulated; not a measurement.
{"formula": "SrCa15", "space_group": "P4/mmm", "property": "electric field gradients and quadrupole couplings", "method": {"name": "r²SCAN", "program": "dft", "known_error": "In our tests on 74 crystals, 83 quadrupole couplings of various elements lay typically 10% from the measured ones, and within 25% four times in five, though small ones can be far off."}, "notes": ["The gradients are for atoms at rest. Vzz is the tensor's principal value of largest size. A coupling is the size of eQVzz/h, for the isotope's tabulated quadrupole moment Q (Stone, IAEA, INDC(NDS)-0833, 2021). A site's number counts its element's sites in the structure's order."], "caution": "Some of these results are doubtful; see the notes after them.", "values": {"sites": {"Sr": {"Vzz_1e21_V_per_m2": 0.23, "asymmetry": 0.0, "isotope": "87Sr", "quadrupole_coupling_size_MHz": 1.7, "highest_NQR_line_MHz": 0.284}, "Ca1": {"Vzz_1e21_V_per_m2": 0.01}, "Ca2": {"Vzz_1e21_V_per_m2": -0.45, "asymmetry": 0.0, "Vzz_axis": "along c", "isotope": "43Ca", "quadrupole_coupling_size_MHz": 0.44, "highest_NQR_line_MHz": 0.094}, "Ca3": {"Vzz_1e21_V_per_m2": -0.01}, "Ca4": {"Vzz_1e21_V_per_m2": -0.05, "asymmetry": 0.0, "Vzz_axis": "along c", "isotope": "43Ca", "quadrupole_coupling_size_MHz": 0.054, "highest_NQR_line_MHz": 0.011}, "Ca5": {"Vzz_1e21_V_per_m2": 0.09, "asymmetry": 0.0, "Vzz_axis": "along c", "isotope": "43Ca", "quadrupole_coupling_size_MHz": 0.091, "highest_NQR_line_MHz": 0.019}, "Ca6": {"Vzz_1e21_V_per_m2": -0.05, "asymmetry": 0.01, "Vzz_axis": "at right angles to c", "isotope": "43Ca", "quadrupole_coupling_size_MHz": 0.046, "highest_NQR_line_MHz": 0.01}, "Ca7": {"Vzz_1e21_V_per_m2": -0.02}}}, "structure": {"cell": {"a": 5.606, "c": 22.376}, "sites": [["Sr", "1a", 0, 0, 0], ["Ca", "1b", 0, 0, 0.5], ["Ca", "1c", 0.5, 0.5, 0], ["Ca", "1d", 0.5, 0.5, 0.5], ["Ca", "2g", 0, 0, 0.2532], ["Ca", "2h", 0.5, 0.5, 0.2537], ["Ca", "4i", 0, 0.5, 0.13], ["Ca", "4i", 0, 0.5, 0.3767]], "relaxed_in": "r²SCAN", "starting_structure": "a guess, made by putting other elements into another crystal's structure, and relaxing or resizing it with learned potentials"}, "ground_state": {"method": "r²SCAN", "program": "dft", "energy_above_hull_meV_per_atom": 5, "magnetic_order": "none"}, "notes_on_the_results": {"notes": ["At Ca3, a coarser mesh of k-points changes the gradient by 79%.", "At Ca5, a coarser mesh of k-points changes the gradient by 16%.", "At Ca6, a coarser mesh of k-points changes the gradient by 26%.", "At Ca7, a coarser mesh of k-points changes the gradient by 45%.", "At Sr, a coarser mesh of k-points may change the gradient by up to a quarter, or by 0.04 × 10²¹ V/m² where it is small.", "At Ca1 the asymmetry comes out as 0.00, with Vzz along c, and 43Ca's coupling and highest NQR line as 0.0059 and 0.0013 MHz. Only Vzz is given as a value, and it shows only that the gradient is near zero, since in a metal so small a one may be mostly the k-mesh's noise.", "At Ca3 the asymmetry comes out as 0.00, with Vzz along c, and 43Ca's coupling and highest NQR line as 0.01 and 0.002 MHz. Only Vzz is given as a value, and it shows only that the gradient is near zero, since in a metal so small a one may be mostly the k-mesh's noise.", "At Ca7 the asymmetry comes out as 0.49, with Vzz at right angles to c, and 43Ca's coupling and highest NQR line as 0.021 and 0.004 MHz. Only Vzz is given as a value, and it shows only that the gradient is near zero, since in a metal so small a one may be mostly the k-mesh's noise."]}, "run_times": {"this_property": ["r²SCAN single point with electric field gradients, 2 runs (16 atoms): 10 s (243 k-points) and 16 s (256 k-points) on 16 vCPUs (AMD EPYC)."]}}